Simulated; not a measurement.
{"material": "amorphous SiO₂/largely crystalline HfO₂ with an oxide layer of 75% Sr and 25% Ca", "family": "dipole layers between amorphous silica and largely crystalline hafnia", "design": {"dopant": "Sr", "codopant": "Ca", "share": 25}, "added_cations_1e14_per_cm2": {"Ca": 1.81, "Sr": 5.44}, "method": "Learned potentials made this structure. NEP89 quenched the two films, and PET-MAD relaxed them, and then, with every mass set to 25 u, melted the middle of the stack at 5000 K, held it at 3200 K for 4.5 ps, cooled it to 1400 K in 9 ps and then to 100 K, and relaxed it. r²SCAN at 500 eV (PAW, Γ point, dipole correction) then relaxed it for up to 12 steps, towards 0.12 eV/Å. Atoms tagged 0 stayed where the potentials put them, and those tagged 2 moved as one body. The undoped stacks' and crystalline oxides' values were calculated beforehand in the DFT code, with the same PAW files. A threshold shift is the vacuum step of a blank, which is the same stack with a layer of HfO₂, less this stack's.", "check_against_measurements": "This method missed its check: for six elements, differences between mean shifts were 0.32 V off, where 0.25 was allowed and predicting no change gives 0.44. That supports a large change's direction, and not its size. The other quantities are unchecked. No measured shift was compared for Ca. Measured with Sr alone, in other stacks: the most negative of five caps of unknown dose (Kirsch et al., Applied Physics Letters, 2008), whose shifts were 0.25 to 0.6 V in size (Sivasubramani et al., VLSI Symposium 2007).", "limits": "There is no silicon channel, gate metal or fixed charge, and the layer was put at the interface by hand. The potentials have no explicit long-range electrostatics. PET-MAD's energies favour large dipoles more than r²SCAN's do, so it probably exaggerates differences between layers. The slab's free faces can set its gap. The melt's height is fixed by an assumed volume for each oxide, which the added thickness mostly repeats.", "note": "This is one small glass. Its step scatters from glass to glass by 0.6 to 1.2 V, depending on the layer, so only the mean of many is a prediction. A state's shares are as the DFT code divides it among the atoms, and another division would give other shares.", "zero_of_the_shifts": "The blank only adds HfO₂ to HfO₂, which should shift nothing, yet its vacuum step lies 0.26 ± 0.05 V from that of the stack with no layer, for an unknown cause. So the zero of these shifts is unsure by about that much, and those from the blank were mostly more negative than the measured ones.", "threshold_shift_of_all_cells_V": {"mean": -1.085, "standard_error": 0.088, "cells": 127, "mean_from_the_stack_with_no_layer": -0.816}, "r2SCAN": {"vacuum_step_hafnia_less_silica_eV": -2.085, "slab_gap_eV": 3.484, "highest_filled_state_shares": {"O": 0.96, "Si": 0.04, "Hf": 0.0, "Ca": 0.0, "Sr": 0.01}, "lowest_empty_state_shares": {"O": 0.4, "Si": 0.0, "Hf": 0.6, "Ca": 0.0, "Sr": 0.0}, "threshold_shift_V": 0.157, "largest_force_left_eV_per_angstrom": 0.101, "dopants": {"Ca": {"effective_coordination_number": 3.95, "oxygen_bond_angstrom": 2.255, "share_of_its_oxygens_on_Si": 0.0, "share_of_its_oxygens_on_Hf": 1.0}, "Sr": {"effective_coordination_number": 5.22, "oxygen_bond_angstrom": 2.51, "share_of_its_oxygens_on_Si": 0.54, "share_of_its_oxygens_on_Hf": 0.5}}, "Si_O_Si_bridges": 47, "oxygens_on_one_Si": 5, "O_O_bonds": 0}, "structure_from_the_learned_potentials": {"cell_angstrom": [10.5, 10.5, 29.0], "elements": "O O O O Si O O Si Si Si O O Si O O O O Si Si O O O O O Si Si O Si O O O O O Si Si Si O Si Si Si Si O O O O O O Si O O O O O O O O O O Si Si Si O O Si O O Si O O O Si O O O O O Hf O O Hf O O O O Hf O O O O O O O Hf O Hf O Hf O O Hf O O Hf Hf Hf Hf O Hf Hf O O Hf O O Hf O O O O O O Hf Hf O Hf O O O O O Hf Hf Hf O O Hf O Hf O O Hf O O O Ca O O O Sr Sr O O Sr O Ca Sr O Sr Sr O", "tags": "1011010000011000100100010110010101111111100011011001010111101110100100012111122221221221111122111222111211122112121221212111211212122222122112221111111111111111", "positions_angstrom": [[1.809, 6.606, 10.577], [8.428, 9.501, 7.466], [1.271, 2.294, 9.607], [3.358, 1.271, 11.203], [6.46, 1.243, 5.99], [5.38, 7.325, 11.385], [7.334, 5.438, 5.706], [0.918, 10.482, 6.504], [5.293, 10.36, 8.234], [8.407, 6.592, 6.165], [3.147, 2.494, 6.073], [8.71, 5.055, 12.51], [6.75, 8.142, 11.232], [2.041, 4.934, 6.043], [6.105, 4.55, 7.956], [6.341, 0.931, 7.582], [5.28, 10.382, 9.859], [0.314, 2.493, 8.316], [7.405, 8.448, 8.162], [1.598, 9.555, 10.396], [0.814, 1.424, 7.226], [8.409, 8.034, 5.334], [5.873, 8.886, 7.773], [4.96, 5.252, 10.202], [0.693, 5.272, 6.91], [6.293, 0.51, 11.032], [5.566, 1.509, 12.056], [3.574, 0.929, 6.118], [9.287, 2.164, 8.71], [5.13, 2.733, 9.78], [3.861, 0.274, 7.594], [0.425, 10.375, 13.737], [2.281, 0.068, 5.606], [0.48, 9.483, 9.274], [1.86, 6.044, 12.113], [9.845, 4.528, 11.467], [5.045, 3.86, 12.329], [0.532, 6.544, 9.571], [9.124, 1.496, 10.302], [7.791, 6.212, 13.161], [10.428, 1.337, 13.109], [7.872, 6.982, 7.657], [10.147, 10.115, 5.555], [5.003, 0.852, 5.32], [7.961, 7.502, 12.12], [10.276, 7.985, 9.542], [0.218, 3.897, 7.575], [4.478, 2.646, 11.303], [1.183, 1.97, 12.312], [9.927, 5.966, 6.14], [1.153, 6.205, 8.138], [6.501, 9.628, 11.94], [7.592, 0.254, 5.329], [9.336, 0.836, 12.024], [3.555, 4.084, 8.083], [7.531, 1.139, 10.291], [3.476, 5.94, 12.503], [6.194, 5.815, 13.135], [2.065, 2.256, 11.003], [6.264, 4.364, 6.324], [4.99, 5.522, 11.861], [9.845, 0.022, 9.778], [9.924, 5.507, 10.149], [4.898, 4.13, 8.997], [9.466, 3.036, 11.038], [6.743, 2.852, 5.875], [3.355, 4.049, 6.458], [0.816, 4.764, 12.178], [0.94, 9.397, 7.708], [4.732, 4.597, 5.769], [8.635, 9.6, 5.857], [7.4, 8.416, 9.784], [4.564, 9.497, 21.865], [0.478, 2.539, 17.696], [8.434, 5.789, 17.853], [6.087, 4.52, 19.337], [0.993, 3.077, 15.664], [7.333, 0.751, 23.625], [2.035, 9.495, 21.659], [0.793, 2.497, 23.247], [7.332, 7.753, 23.636], [3.511, 9.426, 13.91], [7.332, 4.246, 23.631], [4.889, 4.251, 23.673], [4.268, 0.738, 17.917], [4.889, 7.745, 23.676], [4.568, 2.499, 21.86], [8.448, 7.749, 20.086], [8.084, 0.738, 19.858], [8.562, 4.238, 20.047], [3.201, 4.191, 20.023], [0.658, 0.572, 19.423], [6.038, 2.498, 23.254], [9.811, 9.497, 21.868], [4.442, 4.044, 18.272], [6.197, 7.33, 18.762], [7.212, 2.639, 19.537], [4.891, 0.75, 23.676], [7.284, 6.006, 21.676], [6.036, 9.497, 23.257], [0.756, 4.444, 19.417], [3.312, 7.803, 20.026], [1.956, 9.973, 14.949], [0.787, 5.998, 23.25], [1.762, 2.394, 19.45], [1.817, 9.454, 19.566], [3.153, 0.774, 19.965], [3.45, 7.747, 22.145], [6.032, 5.998, 23.257], [0.102, 4.846, 16.44], [1.324, 7.202, 13.094], [8.697, 7.749, 22.158], [3.007, 9.539, 17.913], [7.282, 9.499, 21.672], [7.46, 6.017, 19.586], [4.567, 6.0, 21.857], [10.145, 4.251, 23.678], [2.999, 3.566, 11.083], [2.086, 7.751, 23.623], [4.894, 0.68, 16.078], [9.813, 6.001, 21.864], [2.014, 6.054, 19.566], [7.372, 9.323, 19.328], [3.087, 2.515, 17.94], [3.453, 4.249, 22.142], [2.064, 1.318, 15.646], [8.314, 2.743, 17.896], [2.039, 2.5, 21.659], [8.424, 9.354, 17.707], [2.086, 4.244, 23.616], [4.398, 7.96, 18.135], [3.454, 0.748, 22.142], [8.7, 4.25, 22.156], [10.146, 0.749, 23.676], [9.815, 2.501, 21.864], [0.791, 9.495, 23.249], [0.906, 7.671, 19.055], [8.703, 0.749, 22.154], [2.086, 0.746, 23.613], [5.499, 9.754, 18.66], [9.738, 4.192, 18.093], [2.037, 6.004, 21.663], [10.144, 7.746, 23.68], [7.288, 2.503, 21.67], [9.503, 0.812, 17.908], [5.063, 4.214, 16.444], [5.501, 2.15, 18.7], [2.426, 4.095, 14.938], [2.713, 6.502, 15.123], [6.576, 5.954, 16.157], [3.432, 6.015, 18.075], [10.137, 2.327, 14.362], [10.145, 8.812, 12.037], [1.329, 8.43, 15.918], [5.451, 9.451, 14.86], [4.344, 2.74, 14.653], [4.837, 7.734, 16.211], [3.541, 9.148, 11.471], [9.812, 7.466, 16.644], [8.213, 6.73, 14.62]]}, "structure_after_r2SCAN": {"cell_angstrom": [10.5, 10.5, 29.0], "elements": "O O O O Si O O Si Si Si O O Si O O O O Si Si O O O O O Si Si O Si O O O O O Si Si Si O Si Si Si Si O O O O O O Si O O O O O O O O O O Si Si Si O O Si O O Si O O O Si O O O O O Hf O O Hf O O O O Hf O O O O O O O Hf O Hf O Hf O O Hf O O Hf Hf Hf Hf O Hf Hf O O Hf O O Hf O O O O O O Hf Hf O Hf O O O O O Hf Hf Hf O O Hf O Hf O O Hf O O O Ca O O O Sr Sr O O Sr O Ca Sr O Sr Sr O", "tags": "1011010000011000100100010110010101111111100011011001010111101110100100012111122221221221111122111222111211122112121221212111211212122222122112221111111111111111", "positions_angstrom": [[1.773, 6.594, 10.586], [8.428, 9.501, 7.466], [1.27, 2.302, 9.602], [3.378, 1.212, 11.088], [6.46, 1.243, 5.99], [5.396, 7.322, 11.357], [7.334, 5.438, 5.706], [0.918, 10.482, 6.504], [5.293, 10.36, 8.234], [8.407, 6.592, 6.165], [3.147, 2.494, 6.073], [8.725, 4.98, 12.453], [6.762, 8.132, 11.196], [2.041, 4.934, 6.043], [6.105, 4.55, 7.956], [6.341, 0.931, 7.582], [5.302, 10.356, 9.86], [0.314, 2.493, 8.316], [7.405, 8.448, 8.162], [1.513, 9.542, 10.407], [0.814, 1.424, 7.226], [8.409, 8.034, 5.334], [5.873, 8.886, 7.773], [4.943, 5.262, 10.174], [0.693, 5.272, 6.91], [6.298, 0.483, 11.041], [5.534, 1.463, 12.061], [3.574, 0.929, 6.118], [9.287, 2.164, 8.71], [5.144, 2.722, 9.75], [3.861, 0.274, 7.594], [0.409, 10.262, 13.72], [2.281, 0.068, 5.606], [0.428, 9.457, 9.253], [1.86, 5.966, 12.099], [9.866, 4.45, 11.421], [5.091, 3.827, 12.255], [0.509, 6.516, 9.561], [9.116, 1.454, 10.27], [7.826, 6.168, 13.046], [10.436, 1.215, 13.057], [7.872, 6.982, 7.657], [10.147, 10.115, 5.555], [5.003, 0.852, 5.32], [7.991, 7.436, 12.004], [10.245, 7.948, 9.516], [0.218, 3.897, 7.575], [4.476, 2.605, 11.255], [1.216, 1.831, 12.287], [9.927, 5.966, 6.14], [1.153, 6.205, 8.138], [6.533, 9.601, 11.954], [7.592, 0.254, 5.329], [9.34, 0.73, 11.981], [3.555, 4.084, 8.083], [7.514, 1.147, 10.304], [3.489, 5.902, 12.458], [6.228, 5.783, 13.067], [2.078, 2.191, 10.981], [6.264, 4.364, 6.324], [5.0, 5.486, 11.827], [9.79, -0.006, 9.708], [9.929, 5.441, 10.113], [4.898, 4.13, 8.997], [9.492, 2.951, 11.048], [6.743, 2.852, 5.875], [3.355, 4.049, 6.458], [0.836, 4.67, 12.122], [0.94, 9.397, 7.708], [4.732, 4.597, 5.769], [8.635, 9.6, 5.857], [7.418, 8.461, 9.774], [4.615, 9.408, 21.546], [0.541, 2.459, 17.446], [8.507, 5.69, 17.543], [6.17, 4.429, 19.048], [1.105, 2.993, 15.443], [7.384, 0.662, 23.306], [2.086, 9.407, 21.34], [0.844, 2.409, 22.929], [7.383, 7.664, 23.318], [3.539, 9.358, 13.694], [7.383, 4.157, 23.312], [4.94, 4.163, 23.355], [4.337, 0.65, 17.631], [4.94, 7.657, 23.357], [4.619, 2.411, 21.541], [8.514, 7.663, 19.772], [8.163, 0.649, 19.538], [8.645, 4.15, 19.732], [3.272, 4.12, 19.724], [0.718, 0.464, 19.076], [6.089, 2.409, 22.935], [9.862, 9.408, 21.549], [4.514, 3.943, 18.002], [6.275, 7.239, 18.436], [7.292, 2.551, 19.21], [4.942, 0.661, 23.357], [7.335, 5.917, 21.357], [6.087, 9.408, 22.938], [0.822, 4.359, 19.152], [3.372, 7.712, 19.716], [2.036, 9.861, 14.816], [0.838, 5.909, 22.931], [1.82, 2.295, 19.151], [1.869, 9.357, 19.246], [3.205, 0.685, 19.667], [3.501, 7.659, 21.826], [6.083, 5.91, 22.938], [0.28, 4.8, 16.224], [1.296, 7.073, 13.114], [8.748, 7.661, 21.84], [3.081, 9.464, 17.615], [7.333, 9.41, 21.353], [7.533, 5.935, 19.267], [4.618, 5.911, 21.538], [10.196, 4.163, 23.36], [3.001, 3.506, 11.114], [2.137, 7.662, 23.304], [5.002, 0.551, 15.822], [9.864, 5.912, 21.545], [2.08, 5.964, 19.252], [7.445, 9.241, 19.012], [3.15, 2.435, 17.654], [3.504, 4.16, 21.823], [2.141, 1.216, 15.477], [8.384, 2.666, 17.573], [2.09, 2.412, 21.34], [8.472, 9.276, 17.388], [2.137, 4.156, 23.297], [4.476, 7.895, 17.851], [3.506, 0.659, 21.824], [8.752, 4.161, 21.838], [10.197, 0.66, 23.358], [9.866, 2.413, 21.546], [0.842, 9.407, 22.93], [0.954, 7.578, 18.791], [8.754, 0.66, 21.835], [2.137, 0.657, 23.294], [5.558, 9.667, 18.396], [9.816, 4.114, 17.815], [2.088, 5.916, 21.344], [10.195, 7.657, 23.362], [7.339, 2.415, 21.351], [9.569, 0.722, 17.514], [5.129, 4.122, 16.184], [5.566, 2.066, 18.417], [2.539, 3.968, 14.694], [2.784, 6.339, 15.056], [6.587, 5.892, 15.91], [3.489, 5.932, 17.759], [10.128, 2.221, 14.291], [10.178, 8.709, 12.017], [1.427, 8.334, 15.802], [5.53, 9.358, 14.528], [4.451, 2.59, 14.453], [4.891, 7.674, 15.939], [3.528, 9.074, 11.292], [9.868, 7.375, 16.345], [8.267, 6.727, 14.477]]}, "run_times": ["melt and quench of 2 cells with the learned potential PET-MAD, 64 runs (160 atoms): 2,532 to 5,174 s each on 4 vCPUs (AMD EPYC, Intel Xeon).", "r²SCAN relaxation, 127 runs (160 atoms): 103 to 1,049 s each on 16 vCPUs (AMD EPYC, Intel Xeon).", "HSE06 single point, 4 runs (160 atoms): 415 to 643 s each on 16 vCPUs (AMD EPYC)."]}